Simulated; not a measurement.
{"formula": "GeVTe3", "space_group": "R-3", "property": "Bader charges", "method": {"name": "r²SCAN+rVV10, with Bader's analysis of the density", "program": "our DFT code", "known_error": "In our tests on over 100 crystals, our DFT code's and VASP's mean charges of an element differed by 0.01 e in the median, and by about 0.3 e at most, in perchlorates, where our DFT code's match a calculation with all the electrons."}, "notes": ["A Bader charge is not an oxidation state: in a salt it's usually smaller, and in an alloy it also counts how the atoms share the space.", "Our own script averages the atoms' charges, and gives any maximum of the density on a bond between two like atoms of a non-metal or metalloid to those atoms.", "Electrons between the atoms, as in an electride, count as an atom's unless the density has a maximum there.", "The values leave out spin–orbit coupling.", "The remaining notes are on the crystal's structure and ground state.", "r²SCAN+rVV10 can give a metal moments that are too large, or that the real one lacks, and can choose the wrong order."], "caution": "The crystal's structure or ground state is in some doubt; see the notes after the results.", "values": {"mean_charges_e": {"Ge": 0.31, "V": 1.19, "Te": -0.5}, "mean_basin_volumes_Å3": {"Ge": 19.5, "V": 12.6, "Te": 36.3}}, "structure": {"cell": {"a": 6.916, "c": 20.416}, "sites": [["Ge", "6c", 0, 0, 0.0585], ["V", "6c", 0, 0, 0.3344], ["Te", "18f", 0.0019, 0.3661, 0.915]], "relaxed_in": "r²SCAN+rVV10", "starting_structure": "a calculated one from the Open Quantum Materials Database"}, "ground_state": {"method": "r²SCAN+rVV10", "program": "our DFT code", "energy_above_hull_meV_per_atom": 44, "magnetic_order": "antiferromagnetic", "kind_of_order_is_decided_in_this_method": false}, "notes_on_the_results": {"notes": ["The remaining notes are on the crystal's structure and ground state.", "The magnetic order is undecided, since the lowest states are too close to rank with confidence.", "In its magnetic order, a distortion strains the crystal by up to 0.9% and shifts atoms by up to 0.09 Å, which is averaged out in the structure that is given.", "The ground state's bands, in r²SCAN+rVV10, touch or overlap only slightly, and that functional can close a real gap.", "Spin–orbit coupling takes the ground state's density of states at the Fermi level from 0.09 to 0.23 per eV per atom."]}, "run_times": {"this_property": ["Our DFT code, r²SCAN+rVV10 single point with Bader charges (20 atoms, 200 k-points, spin-polarised): 3.6 min on 16 vCPUs (AMD EPYC)."]}}